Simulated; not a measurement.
{"formula": "Ca3TlN", "space_group": "Pm-3m", "property": "relaxed structure and formation energy", "method": {"name": "r²SCAN", "program": "our DFT code", "known_error": "On compounds other than oxides and halides in our tests, it missed measured formation enthalpies by 0.06 eV per atom and volumes by 1.6% on average. Its competing phases and elements may have used one too. Put on one zero, their energies agreed within 0.13 meV per atom in nine of ten, but about one magnetic run in fifty ended in another state."}, "notes": ["A learned potential took the relaxation's first steps, and DFT finished it. No distortion of lower symmetry was looked for, except any that an order of spins or orbitals brings, so the crystal may be unstable against one.", "The values with spin–orbit coupling rest on a further run, with no atom moved. All the others leave it out. In our tests on six compounds, our DFT code and VASP differed by 0.01 eV per atom on average in the coupling's effect on the formation energy.", "The hull is built from a list of measured and predicted phases of these elements, in the same method. Most of those were relaxed by a learned potential and then loosely by DFT, which in a few left the potential's cell as it was.", "Without spin–orbit coupling, which lowers free atoms of Tl, Pb, Bi and Po, the cohesive energy is too high.", "The states at the Fermi level are averaged over about 0.1 eV.", "The formation energy is relative to fcc Ca, hcp Tl and N₂ molecules.", "Our list of phases has no other structure of this formula, so none was compared."], "values": {"formation_energy_eV_per_atom": -0.764, "energy_above_hull_meV_per_atom": 27, "cohesive_energy_eV_per_atom": 3.39, "band_gap_eV": 0.0, "states_at_fermi_level_per_eV_per_atom": 0.55, "unenhanced_sommerfeld_coefficient_mJ_per_K2_per_mol_of_atoms": 1.3, "density_g_per_cm3": 4.73, "volume_Å3_per_atom": 23.75, "magnetic_order": "none", "list_of_orders": [{"order": "parallel spins", "energy_meV_per_magnetic_atom": -7.8}, {"order": "no moments", "energy_meV_per_magnetic_atom": 0}], "formation_energy_with_spin_orbit_eV_per_atom": -0.803, "band_gap_with_spin_orbit_eV": 0.0, "states_at_fermi_level_with_spin_orbit_per_eV_per_atom": 0.55, "dimensions_of_bonding": 3, "is_polar": false, "nearest_neighbours_Å": {"Ca–N": 2.46, "Ca–Tl": 3.48}, "neighbours": {"Ca": "2 N at 2.46 Å (180° apart), 8 Ca at 3.48 Å and 4 Tl at 3.48 Å", "Tl": "12 Ca at 3.48 Å [cuboctahedron]", "N": "6 Ca at 2.46 Å [NCa₆ octahedron]"}, "lowest_mixture_of_other_formulas": [{"formula": "Ca4Tl2N", "space_group": "I4_1/amd", "share_of_atoms": 0.7, "formation_energy_eV_per_atom": -0.744, "structure_is_by_analogy": true}, {"formula": "Ca2N", "space_group": "R-3m", "share_of_atoms": 0.3, "formation_energy_eV_per_atom": -0.897, "structure_is_from": "the Materials Project"}], "energy_above_that_mixture_meV_per_atom": 27}, "structure": {"cell": {"a": 4.915}, "sites": [["Ca", "3c", 0, 0.5, 0.5], ["Tl", "1a", 0, 0, 0], ["N", "1b", 0.5, 0.5, 0.5]], "relaxed_in": "r²SCAN", "before_relaxation": {"source": "a calculated one from the Materials Project", "space_group": "Pm-3m", "cell": {"a": 4.954}, "sites": [["Ca", "3c", 0, 0.5, 0.5], ["Tl", "1a", 0, 0, 0], ["N", "1b", 0.5, 0.5, 0.5]]}}, "notes_on_the_results": {"notes": ["The relaxed crystal is itself among the listed phases, one from the Materials Project, and the Materials Project or the COD lists a sample in its space group.", "This is the lowest state found from five collinear starts. The list's distances and energies, per Tl, are from rougher runs with fewer k-points, on the structure relaxed from parallel spins. With the full k-points, and relaxed only where that promised a gain, none of them keeps its moments."]}, "run_times": {"relaxation_and_ground_state": ["Our DFT code, r²SCAN single point, 10 runs: from 4 s (5 atoms, 256 k-points, light settings) to 14 s (10 atoms, 128 k-points, spin-polarised, light settings) on 4 vCPUs (AMD EPYC), summing to 84 s.", "Our DFT code, r²SCAN relaxation, 2 runs (5 atoms, 500 k-points, spin-polarised, 4 steps): 12 to 16 s each on 4 vCPUs (AMD EPYC).", "Our DFT code, r²SCAN single point with band energies (5 atoms, 500 k-points, bands at 85 k-points): 11 s on 4 vCPUs (AMD EPYC).", "Our DFT code, r²SCAN single point with density of states (5 atoms, 256 k-points, 2,048-point k-mesh for the density of states): 9 s on 4 vCPUs (AMD EPYC).", "Our DFT code, r²SCAN+SOC single point with density of states (5 atoms, 256 k-points, 2,048-point k-mesh for the density of states): 10 s on 16 vCPUs (AMD EPYC).", "Together these used 11 vCPU-minutes."]}}